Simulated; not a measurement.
{"formula": "K2CoCr4O14·2H2O", "space_group": "P-1", "property": "infrared spectrum", "method": {"name": "r²SCAN+U (U = 2.3 eV on Co and 1 eV on Cr), from the harmonic vibrations at Γ and the Born charges, with those charges from Berry phases, and with the electronic permittivity in HSE06", "program": "dft", "known_error": "In our tests of r²SCAN on 200 measured infrared and Raman lines of 41 crystals, half of the frequencies were within 1.6% and nine in ten within 7%, soft ones worst, but no intensity was compared with a measurement; none of those tests was on a magnet."}, "notes": ["In our tests HSE06's electronic permittivity was 5% below the measured one in MnO, and 7 to 25% below PBEsol+U's in four oxides.", "By symmetry, the optical modes are 39Ag, seen in Raman spectra alone; and 39Au, seen in infrared spectra alone.", "Only a few kinds of bond are examined in naming a mode's motion, so it may also stretch others.", "The lines are at their harmonic, transverse frequencies. Stability away from Γ wasn't calculated. Intensities are areas, averaged over directions and for a mole of the formula as it's written. A relative one has the largest as 100, and is null where symmetry forbids the line. Only the main shares of the kinetic energy are given.", "Harmonic stretches of bonds to H lie several per cent above the real ones.", "The remaining notes are on the crystal's structure and ground state.", "In our tests on oxides, the gap in r²SCAN with a U missed measured ones by 0.5 eV on average, and was about as often too wide as too narrow.", "r²SCAN+U can choose the wrong magnetic order, or give one to a crystal that really has none."], "caution": "Some of these results are doubtful; see the notes after them.", "structure": {"cell": {"a": 6.751, "b": 7.704, "c": 7.839, "alpha": 88.67, "beta": 81.05, "gamma": 64.08}, "sites": [["K", "2i", 0.2943, 0.2578, 0.3275], ["Co", "1a", 0, 0, 0], ["Cr", "2i", 0.2562, 0.7979, 0.3381], ["Cr", "2i", 0.276, 0.4984, 0.8388], ["O", "2i", 0.0313, 0.7888, 0.4269], ["O", "2i", 0.164, 0.7176, 0.9213], ["O", "2i", 0.1526, 0.4768, 0.6887], ["O", "2i", 0.2055, 0.9499, 0.1833], ["O", "2i", 0.2446, 0.0474, 0.8318], ["O", "2i", 0.2775, 0.3456, 0.9834], ["O", "2i", 0.3707, 0.8599, 0.4734], ["O", "2i", 0.4434, 0.5622, 0.252], ["H", "2i", 0.1867, 0.096, 0.7252], ["H", "2i", 0.2606, 0.1537, 0.8856]], "relaxed_in": "r²SCAN+U (U = 2.3 eV on Co and 1 eV on Cr)", "starting_structure": "a calculated one from the Materials Project"}, "values": {"infrared_active_lines": 39, "strongest_line_cm-1": 744, "its_intensity_km_per_mol": 4084, "total_intensity_km_per_mol": 16581, "highest_polar_longitudinal_frequency_cm-1": 3579, "lines": [{"frequency_cm-1": 51, "symmetry": "Ag", "relative_intensity": null, "raman_active": true, "kinetic_energy": "O 62%, Cr 29%"}, {"frequency_cm-1": 60, "symmetry": "Ag", "relative_intensity": null, "raman_active": true, "kinetic_energy": "O 53%, Cr 38%"}, {"frequency_cm-1": 65, "symmetry": "Au", "relative_intensity": 0, "raman_active": false, "kinetic_energy": "O 68%, Cr 20%"}, {"frequency_cm-1": 76, "symmetry": "Ag", "relative_intensity": null, "raman_active": true, "kinetic_energy": "K 38%, O 37%, Cr 24%"}, {"frequency_cm-1": 76, "symmetry": "Au", "relative_intensity": 2, "raman_active": false, "kinetic_energy": "O 61%, K 31%"}, {"frequency_cm-1": 81, "symmetry": "Ag", "relative_intensity": null, "raman_active": true, "kinetic_energy": "O 50%, K 32%, Cr 17%"}, {"frequency_cm-1": 81, "symmetry": "Au", "relative_intensity": 1, "raman_active": false, "kinetic_energy": "K 63%, O 29%"}, {"frequency_cm-1": 85, "symmetry": "Ag", "relative_intensity": null, "raman_active": true, "kinetic_energy": "O 67%, K 16%, Cr 16%"}, {"frequency_cm-1": 92, "symmetry": "Ag", "relative_intensity": null, "raman_active": true, "kinetic_energy": "O 61%, K 21%, Cr 15%"}, {"frequency_cm-1": 92, "symmetry": "Au", "relative_intensity": 0, "raman_active": false, "kinetic_energy": "O 53%, Cr 27%"}, {"frequency_cm-1": 96, "symmetry": "Ag", "relative_intensity": null, "raman_active": true, "kinetic_energy": "K 70%, O 23%"}, {"frequency_cm-1": 108, "symmetry": "Au", "relative_intensity": 2, "raman_active": false, "kinetic_energy": "K 54%, O 38%"}, {"frequency_cm-1": 117, "symmetry": "Au", "relative_intensity": 1, "raman_active": false, "kinetic_energy": "O 62%, Co 17%"}, {"frequency_cm-1": 120, "symmetry": "Ag", "relative_intensity": null, "raman_active": true, "kinetic_energy": "O 45%, K 27%, Cr 27%"}, {"frequency_cm-1": 123, "symmetry": "Ag", "relative_intensity": null, "raman_active": true, "kinetic_energy": "O 63%, Cr 22%, K 16%"}, {"frequency_cm-1": 124, "symmetry": "Ag", "relative_intensity": null, "raman_active": true, "kinetic_energy": "O 53%, K 35%"}, {"frequency_cm-1": 126, "symmetry": "Au", "relative_intensity": 2, "raman_active": false, "kinetic_energy": "K 45%, O 43%"}, {"frequency_cm-1": 129, "symmetry": "Au", "relative_intensity": 0, "raman_active": false, "kinetic_energy": "O 63%, Cr 16%"}, {"frequency_cm-1": 141, "symmetry": "Au", "relative_intensity": 0, "raman_active": false, "kinetic_energy": "O 53%, K 28%"}, {"frequency_cm-1": 144, "symmetry": "Ag", "relative_intensity": null, "raman_active": true, "kinetic_energy": "O 75%, K 17%"}, {"frequency_cm-1": 161, "symmetry": "Au", "relative_intensity": 0, "raman_active": false, "kinetic_energy": "O 58%, Co 31%"}, {"frequency_cm-1": 162, "symmetry": "Ag", "relative_intensity": null, "raman_active": true, "kinetic_energy": "O 85%"}, {"frequency_cm-1": 183, "symmetry": "Ag", "relative_intensity": null, "raman_active": true, "kinetic_energy": "O 78%"}, {"frequency_cm-1": 188, "symmetry": "Au", "relative_intensity": 0, "raman_active": false, "kinetic_energy": "O 75%", "motion": "shifts H₂O groups"}, {"frequency_cm-1": 207, "symmetry": "Au", "relative_intensity": 3, "raman_active": false, "kinetic_energy": "Co 52%, O 42%"}, {"frequency_cm-1": 226, "symmetry": "Ag", "relative_intensity": null, "raman_active": true, "kinetic_energy": "O 82%", "motion": "shifts H₂O groups"}, {"frequency_cm-1": 231, "symmetry": "Au", "relative_intensity": 2, "raman_active": false, "kinetic_energy": "O 46%, Co 41%"}, {"frequency_cm-1": 234, "symmetry": "Ag", "relative_intensity": null, "raman_active": true, "kinetic_energy": "O 80%, Cr 19%"}, {"frequency_cm-1": 235, "symmetry": "Au", "relative_intensity": 1, "raman_active": false, "kinetic_energy": "O 74%"}, {"frequency_cm-1": 246, "symmetry": "Ag", "relative_intensity": null, "raman_active": true, "kinetic_energy": "O 85%"}, {"frequency_cm-1": 250, "symmetry": "Au", "relative_intensity": 1, "raman_active": false, "kinetic_energy": "O 85%"}, {"frequency_cm-1": 251, "symmetry": "Au", "relative_intensity": 0, "raman_active": false, "kinetic_energy": "O 73%, Cr 18%"}, {"frequency_cm-1": 259, "symmetry": "Ag", "relative_intensity": null, "raman_active": true, "kinetic_energy": "O 83%, Cr 16%"}, {"frequency_cm-1": 281, "symmetry": "Au", "relative_intensity": 1, "raman_active": false, "kinetic_energy": "O 68%, Cr 18%"}, {"frequency_cm-1": 316, "symmetry": "Ag", "relative_intensity": null, "raman_active": true, "kinetic_energy": "O 89%", "motion": "shifts H₂O groups"}, {"frequency_cm-1": 338, "symmetry": "Ag", "relative_intensity": null, "raman_active": true, "kinetic_energy": "O 98%"}, {"frequency_cm-1": 340, "symmetry": "Au", "relative_intensity": 0, "raman_active": false, "kinetic_energy": "O 93%"}, {"frequency_cm-1": 359, "symmetry": "Au", "relative_intensity": 2, "raman_active": false, "kinetic_energy": "O 78%"}, {"frequency_cm-1": 363, "symmetry": "Au", "relative_intensity": 2, "raman_active": false, "kinetic_energy": "O 75%, Cr 22%"}, {"frequency_cm-1": 369, "symmetry": "Ag", "relative_intensity": null, "raman_active": true, "kinetic_energy": "O 86%"}, {"frequency_cm-1": 371, "symmetry": "Au", "relative_intensity": 2, "raman_active": false, "kinetic_energy": "O 78%"}, {"frequency_cm-1": 378, "symmetry": "Ag", "relative_intensity": null, "raman_active": true, "kinetic_energy": "O 80%, Cr 20%"}, {"frequency_cm-1": 380, "symmetry": "Au", "relative_intensity": 1, "raman_active": false, "kinetic_energy": "O 75%, Cr 24%"}, {"frequency_cm-1": 385, "symmetry": "Au", "relative_intensity": 4, "raman_active": false, "kinetic_energy": "O 79%"}, {"frequency_cm-1": 386, "symmetry": "Ag", "relative_intensity": null, "raman_active": true, "kinetic_energy": "O 79%, Cr 20%"}, {"frequency_cm-1": 390, "symmetry": "Ag", "relative_intensity": null, "raman_active": true, "kinetic_energy": "O 82%, Cr 17%"}, {"frequency_cm-1": 408, "symmetry": "Ag", "relative_intensity": null, "raman_active": true, "kinetic_energy": "O 86%"}, {"frequency_cm-1": 412, "symmetry": "Au", "relative_intensity": 0, "raman_active": false, "kinetic_energy": "O 82%"}, {"frequency_cm-1": 420, "symmetry": "Ag", "relative_intensity": null, "raman_active": true, "kinetic_energy": "O 82%, Cr 17%"}, {"frequency_cm-1": 424, "symmetry": "Au", "relative_intensity": 0, "raman_active": false, "kinetic_energy": "O 85%"}, {"frequency_cm-1": 492, "symmetry": "Au", "relative_intensity": 10, "raman_active": false, "kinetic_energy": "H 88%", "motion": "turns H₂O groups"}, {"frequency_cm-1": 497, "symmetry": "Ag", "relative_intensity": null, "raman_active": true, "kinetic_energy": "H 87%", "motion": "turns H₂O groups"}, {"frequency_cm-1": 602, "symmetry": "Au", "relative_intensity": 2, "raman_active": false, "kinetic_energy": "O 65%, Cr 35%", "motion": "stretches Cr–O"}, {"frequency_cm-1": 609, "symmetry": "Ag", "relative_intensity": null, "raman_active": true, "kinetic_energy": "O 64%, Cr 36%", "motion": "stretches Cr–O"}, {"frequency_cm-1": 744, "symmetry": "Au", "relative_intensity": 100, "raman_active": false, "kinetic_energy": "O 56%, H 31%", "motion": "stretches Cr–O"}, {"frequency_cm-1": 758, "symmetry": "Ag", "relative_intensity": null, "raman_active": true, "kinetic_energy": "H 70%, O 24%", "motion": "turns H₂O groups"}, {"frequency_cm-1": 769, "symmetry": "Ag", "relative_intensity": null, "raman_active": true, "kinetic_energy": "O 63%, H 20%, Cr 17%", "motion": "stretches Cr–O"}, {"frequency_cm-1": 786, "symmetry": "Au", "relative_intensity": 3, "raman_active": false, "kinetic_energy": "H 60%, O 33%", "motion": "turns H₂O groups"}, {"frequency_cm-1": 853, "symmetry": "Ag", "relative_intensity": null, "raman_active": true, "kinetic_energy": "H 93%", "motion": "turns H₂O groups"}, {"frequency_cm-1": 863, "symmetry": "Au", "relative_intensity": 8, "raman_active": false, "kinetic_energy": "H 89%", "motion": "turns H₂O groups"}, {"frequency_cm-1": 918, "symmetry": "Ag", "relative_intensity": null, "raman_active": true, "kinetic_energy": "O 83%, Cr 16%", "motion": "stretches Cr–O"}, {"frequency_cm-1": 928, "symmetry": "Au", "relative_intensity": 17, "raman_active": false, "kinetic_energy": "O 80%, Cr 16%", "motion": "stretches Cr–O"}, {"frequency_cm-1": 960, "symmetry": "Au", "relative_intensity": 19, "raman_active": false, "kinetic_energy": "O 87%", "motion": "stretches Cr–O"}, {"frequency_cm-1": 965, "symmetry": "Ag", "relative_intensity": null, "raman_active": true, "kinetic_energy": "O 79%, Cr 21%", "motion": "stretches Cr–O"}, {"frequency_cm-1": 975, "symmetry": "Ag", "relative_intensity": null, "raman_active": true, "kinetic_energy": "O 74%, Cr 25%", "motion": "stretches Cr–O"}, {"frequency_cm-1": 983, "symmetry": "Ag", "relative_intensity": null, "raman_active": true, "kinetic_energy": "O 77%, Cr 22%", "motion": "stretches Cr–O"}, {"frequency_cm-1": 990, "symmetry": "Au", "relative_intensity": 28, "raman_active": false, "kinetic_energy": "O 73%, Cr 27%", "motion": "stretches Cr–O"}, {"frequency_cm-1": 993, "symmetry": "Au", "relative_intensity": 11, "raman_active": false, "kinetic_energy": "O 74%, Cr 24%", "motion": "stretches Cr–O"}, {"frequency_cm-1": 1006, "symmetry": "Au", "relative_intensity": 24, "raman_active": false, "kinetic_energy": "O 69%, Cr 31%", "motion": "stretches Cr–O"}, {"frequency_cm-1": 1019, "symmetry": "Au", "relative_intensity": 23, "raman_active": false, "kinetic_energy": "O 66%, Cr 33%", "motion": "stretches Cr–O"}, {"frequency_cm-1": 1021, "symmetry": "Ag", "relative_intensity": null, "raman_active": true, "kinetic_energy": "O 65%, Cr 32%", "motion": "stretches Cr–O"}, {"frequency_cm-1": 1029, "symmetry": "Ag", "relative_intensity": null, "raman_active": true, "kinetic_energy": "O 70%, Cr 30%", "motion": "stretches Cr–O"}, {"frequency_cm-1": 1632, "symmetry": "Au", "relative_intensity": 7, "raman_active": false, "kinetic_energy": "H 94%", "motion": "bends H₂O groups"}, {"frequency_cm-1": 1634, "symmetry": "Ag", "relative_intensity": null, "raman_active": true, "kinetic_energy": "H 94%", "motion": "bends H₂O groups"}, {"frequency_cm-1": 3345, "symmetry": "Ag", "relative_intensity": null, "raman_active": true, "kinetic_energy": "H 94%", "motion": "stretches O–H"}, {"frequency_cm-1": 3348, "symmetry": "Au", "relative_intensity": 86, "raman_active": false, "kinetic_energy": "H 94%", "motion": "stretches O–H"}, {"frequency_cm-1": 3569, "symmetry": "Au", "relative_intensity": 35, "raman_active": false, "kinetic_energy": "H 94%", "motion": "stretches O–H"}, {"frequency_cm-1": 3570, "symmetry": "Ag", "relative_intensity": null, "raman_active": true, "kinetic_energy": "H 94%", "motion": "stretches O–H"}]}, "ground_state": {"method": "r²SCAN+U", "program": "dft", "energy_above_hull_meV_per_atom": 2, "magnetic_order": "ferromagnetic", "kind_of_order_is_decided_in_this_method": false}, "notes_on_the_results": {"notes": ["The second strongest line, at 3348 cm⁻¹, is 86% as strong as the strongest, so a small error could make them change places.", "The Born charges, as means over directions and each element's atoms, are 1.38 for K, 2.35 for Co, 3.04 for Cr, −1.23 for O and 0.60 for H. A line's dipole needn't follow from the mean Born charges, since their principal values run from 1.86 to 2.97 for Co, from 2.21 to 4.02 for Cr, from −4.18 to −0.32 for O and from 0.20 to 1.34 for H.", "The remaining notes are on the crystal's structure and ground state.", "The magnetic order is undecided, since the lowest states are too close to rank with confidence."]}, "run_times": {"this_property": ["r²SCAN+U finite-difference Γ-point phonons with their ground state (27 atoms, 48 k-points, spin-polarised): 51 min on 16 vCPUs (Intel Xeon).", "r²SCAN+U single point with Berry-phase polarisation, 82 runs (27 atoms, 80 k-points, spin-polarised): 34 s to 2.4 min each on 16 vCPUs, summing to 1.7 h.", "HSE06 single point (27 atoms, 18 k-points, spin-polarised): 15 min on 16 vCPUs (Intel Xeon).", "HSE06 DFPT permittivity and Born charges with their ground state (27 atoms, 18 k-points, further k-points of its own for the field's response, spin-polarised): 17 min on 32 vCPUs (Intel Xeon).", "Together these used 54 vCPU-hours."]}}